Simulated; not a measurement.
{"formula": "IrSbAs", "space_group": "P2_1/c", "property": "effective masses", "method": {"name": "r²SCAN without spin–orbit coupling or phonons, as the bare bands' conductivity masses, averaged over each edge's carriers at 300 K", "program": "The DFT code and BoltzTraP2 26.3.1"}, "notes": ["A carrier's mass is the harmonic mean over directions.", "The distance to the next band is the least at one k-point, among the states within 0.1 eV of the edge.", "Coordinates of k are in the reciprocal axes of the conventional cell.", "The remaining notes are on the crystal's structure and ground state.", "The crystal lies 108 meV per atom above another structure of this formula, one from Alexandria in space group P2_1/c too but with its atoms arranged differently."], "caution": "Some of these results are doubtful; see the notes after them.", "structure": {"cell": {"a": 6.354, "b": 6.354, "c": 6.503, "beta": 113.93}, "sites": [["Ir", "4e", 0.2419, 0.0086, 0.2144], ["Sb", "4e", 0.1644, 0.6302, 0.3161], ["As", "4e", 0.3501, 0.1319, 0.6175]], "relaxed_in": "r²SCAN", "starting_structure": "a calculated one from the Materials Project"}, "values": {"electron_mass_mₑ": 0.91, "electron_masses_by_direction_mₑ": {"at 11° from a": 0.53, "along b": 1.1, "at 11° from the normal to the ab plane": 2.0}, "electron_density_of_states_mass_mₑ": 1.9, "effective_density_of_conduction_states_at_300_K_per_cm3": 6.6e+19, "conduction_bottom_at": "near k = (0.03, 0, 0.13)", "distance_to_the_next_conduction_band_eV": 0.0, "hole_mass_mₑ": 0.32, "hole_masses_by_direction_mₑ": {"at 2° from the normal to the bc plane": 0.15, "along b": 0.69, "at 2° from c": 0.8}, "hole_density_of_states_mass_mₑ": 0.42, "effective_density_of_valence_states_at_300_K_per_cm3": 6.8e+18, "valence_top_at": "zone-boundary point k = (0.5, 0, 0)", "distance_to_the_next_valence_band_eV": 0.58}, "ground_state": {"method": "r²SCAN", "program": "dft", "energy_above_hull_meV_per_atom": 108, "magnetic_order": "none"}, "notes_on_the_results": {"notes": ["HSE06 puts the conduction bottom near k = (0, 0, 0.25), so the electrons' masses may differ from these.", "The gap of these bands, 0.25 eV, is well under HSE06's with spin–orbit coupling, 0.57, so a light band's mass is probably too light.", "The remaining notes are on the crystal's structure and ground state.", "In r²SCAN, a gap as narrow as this crystal's is often half the real one, or less."], "on_the_method": {"known_error": "These bands' gap is far from HSE06's, which our tests don't cover, and a light band's mass can then be off by a factor of two or more."}}, "run_times": {"this_property": ["r²SCAN single point with band energies, 6 runs (12 atoms, 96 k-points): from 6 s (bands at 75 k-points) to 54 s (bands at 320 k-points) on 16 vCPUs, summing to 2.5 min.", "r²SCAN single point with band energies (12 atoms, 96 k-points, bands at 1 k-point): 18 s on 4 vCPUs (Intel Xeon).", "BoltzTraP2, band interpolation and Boltzmann transport (12 atoms, 4 bands, 620 irreducible k-points): 26 s on 4 vCPUs (Intel Xeon).", "Together these used 44 vCPU-minutes."]}}